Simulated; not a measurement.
{"formula": "Ca2BiO4", "space_group": "Fd-3m", "property": "refractive index and optical absorption", "method": {"name": "r²SCAN by independent particles, moved to HSE06's gap, without excitons, local fields, phonons or spin–orbit coupling", "program": "dft", "known_error": "We have no test on magnets, and in our tests on 54 other crystals with direct gaps over 1.2 eV, it missed the refractive index measured below the gap by 3% on average."}, "notes": ["The onsets share the error of HSE06's gap. We have no test on such magnets, and in our tests on 44 magnetic insulators of 3d metals HSE06 missed the measured gap by 0.7 eV on average.", "The remaining notes are on the crystal's structure and ground state.", "r²SCAN can choose the wrong magnetic order, or give one to a crystal that really has none."], "caution": "Some of these results are doubtful; see the notes after them.", "structure": {"origin_choice": 2, "cell": {"a": 9.554}, "sites": [["Ca", "16c", 0, 0, 0], ["Bi", "8b", 0.375, 0.375, 0.375], ["O", "32e", 0.2454, 0.2454, 0.2454]], "relaxed_in": "r²SCAN", "starting_structure": "a calculated one from the Open Quantum Materials Database"}, "values": {"refractive_index_at_long_wavelengths": 2.29, "electronic_permittivity": 5.23, "refractive_index_at_589_nm": 1.79, "abbe_number": null, "onset_of_direct_absorption_at_1_per_μm_eV": 1.32, "onset_above_band_gap_eV": 0.29, "onset_of_direct_absorption_at_10_per_μm_eV": 1.55, "direct_absorption_at_589_nm_per_μm": 0.62, "efficiency_of_an_ideal_solar_cell_0.5_μm_thick_by_direct_absorption_percent": 19.7}, "ground_state": {"method": "r²SCAN", "program": "dft", "energy_above_hull_meV_per_atom": 77, "magnetic_order": "antiferromagnetic"}, "notes_on_the_results": {"notes": ["Every transition is moved up by 0.74 eV, which makes the least direct gap 1.32 eV, as in HSE06. The band gap in HSE06 is 1.03 eV, and without phonons nothing is absorbed between the two.", "The transition across r²SCAN's least direct gap is weak: its Kane energy 2|p|²/m is 0.05 eV, as a mean over polarisations. No transition at that point up to 3.0 eV higher has a mean Kane energy of 1 eV.", "Some polarisation reaches 1 per μm at 1.32 eV, and at 1.41 eV all of them do, a spread of 0.09 eV.", "Up to 8 eV, the mean ε₂, smoothed, has peaks of 7.7 at 1.6 eV, 3.1 at 3.6 eV, 5.0 at 5.1 eV and 4.4 at 7.7 eV.", "Light of 589 nm lies above the direct gap, so the index there is the real part of a complex one, which we haven't tested and which can change fast with the wavelength. The mean index rises by 0.9353 from 656 to 486 nm, for an Abbe number of 0.9, which doesn't count, since the crystal absorbs at or near those wavelengths.", "Sunlight (AM1.5G) offers 46.6 mA/cm² above the band gap of 1.03 eV, of which a film 500 nm thick on a mirror, with no reflection at its front, absorbs 29.4 by direct transitions. With only the radiative loss of a perfect absorber with that gap, a film's efficiency would be 19.7%. That is as uncertain as the absorption near the edge.", "The shift exceeds the gap that it corrects, so the strength of the absorption near the edge is uncertain. Where that absorption is strong, the index is uncertain too, even at long wavelengths. In a magnet one shift for all transitions is crude, and those within an ion's own shell, which colour many such crystals, are missing. Its magnetic order, with its orbitals, has less symmetry than the given structure, and so adds to any difference between polarisations. Domains, or warmth, would average that part out. If p, d or f levels of Bi form a band edge, spin–orbit coupling mixes them, which can brighten a weak or forbidden transition, though not one that parity forbids, and can shrink the spread between polarisations.", "The order of its spins splits polarisations that the given structure makes alike, so the spread of the onsets is unsure, and the birefringence may owe something to that order.", "The remaining notes are on the crystal's structure and ground state.", "Another structure of this formula, one from Alexandria in space group Pbam, lies 35 meV per atom below the crystal.", "In r²SCAN, a gap as narrow as this crystal's is often half the real one, or less.", "By the formula's charges, its Bi has a partly filled s shell, so in the real crystal those ions may split into two valences, and have no moments. In our tests the lowest forms of BaBiO₃, SrBiO₃ and BiO₂ had two Bi sites and no moments."]}, "run_times": {"this_property": ["HSE06 single point with band energies (28 atoms, 3×3×3 k-mesh, bands at 9 k-points, spin-polarised): 74 s on 16 vCPUs (AMD EPYC).", "r²SCAN single point with independent-particle optics, 2 runs (28 atoms, 216 k-points, spin-polarised): 42 s (1 k-point for the optics, 77 empty bands) and 54 min (130 empty bands) on 16 vCPUs (AMD EPYC).", "Together these used 15 vCPU-hours."]}}